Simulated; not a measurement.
{"formula": "La4SnBiO", "space_group": "Cmcm", "property": "plasma frequency and Fermi velocity", "method": {"name": "r²SCAN+rVV10", "program": "The DFT code and BoltzTraP2 26.3.1", "known_error": "In our tests on 28 metals, its plasma frequencies missed the measured ones by 13% in the median and were mostly too high, most of all in the magnets Fe and FeSn, at 1.7 and 2.6 times the measured."}, "notes": ["BoltzTraP2 interpolated the bands from 616 irreducible k-points. The sums over the Fermi surface are at 300 K, without spin–orbit coupling. The plasma frequency is Drude's, unscreened. All electrons are taken to have one mean free path λ, which isn't calculated. Correlations that make electrons heavier are left out.", "These are the figures of the magnetic order that is given, and can change much with that order.", "The remaining notes are on the crystal's structure and ground state.", "r²SCAN+rVV10 can give a metal moments that are too large, or that the real one lacks, and can choose the wrong order."], "values": {"plasma_frequency_eV": 2.24, "rms_fermi_velocity_1e5_m_per_s": 3.18, "resistivity_times_mean_free_path_1e-16_ohm_m2": 32.8, "lowest_plasma_frequency_eV": 1.7, "highest_plasma_frequency_eV": 2.59, "resistivity_times_mean_free_path_along_best_axis_1e-16_ohm_m2": 25.0, "resistivity_times_mean_free_path_along_worst_axis_1e-16_ohm_m2": 53.5, "spin_polarisation_of_current_percent": 15}, "structure": {"cell": {"a": 6.743, "b": 18.399, "c": 6.693}, "sites": [["La", "4c", 0, 0.0656, 0.25], ["La", "4c", 0, 0.4213, 0.25], ["La", "8d", 0.25, 0.25, 0], ["Sn", "4c", 0, 0.886, 0.25], ["Bi", "4c", 0, 0.611, 0.25], ["O", "4c", 0, 0.2925, 0.25]], "relaxed_in": "r²SCAN+rVV10", "starting_structure": "a calculated one from the Alexandria database"}, "ground_state": {"method": "r²SCAN+rVV10", "program": "dft", "energy_above_hull_meV_per_atom": 37, "magnetic_order": "ferromagnetic"}, "notes_on_the_results": {"notes": ["The plasma frequency is 2.59 eV along c, 2.33 along a and 1.70 along b, with a root mean square of 2.24.", "The resistivity times λ is 25.0 × 10⁻¹⁶ Ω m² along c, 30.6 along a and 53.5 along b, with a harmonic mean of 32.8.", "The mean plasma frequency is 1.70 eV for the majority spin and 1.46 eV for the minority spin, which add in squares. In these sums the two spins have 0.36 and 0.20 states per eV and atom, with root-mean-square velocities of 3.01 and 3.47 × 10⁵ m/s. With one relaxation time, the current's spin polarisation is 15%, in favour of the majority spin."]}, "run_times": {"this_property": ["r²SCAN+rVV10 single point with band energies, 7 runs (14 atoms, 240 k-points, spin-polarised): from 28 s (bands at 42 k-points) to 3.9 min (bands at 616 k-points) on 16 vCPUs, summing to 13 min.", "BoltzTraP2, band interpolation and Boltzmann transport, 4 runs (14 atoms): from 3 s (16 bands, 42 irreducible k-points) to 7 s (17 bands, 616 irreducible k-points) on 4 vCPUs (AMD EPYC), summing to 19 s.", "Together these used 3.4 vCPU-hours."]}}